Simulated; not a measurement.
{"formula": "V6Mn2Al", "space_group": "C2/m", "property": "electric field gradients and quadrupole couplings", "method": {"name": "r²SCAN", "program": "dft", "known_error": "In our tests on 74 crystals, none a known magnet or with a U, 83 quadrupole couplings lay typically 10% from the measured ones, but small ones can be far off, and in four salts with nearly degenerate d orbitals Fe's Mössbauer splittings were mostly 1.6 to 3 times too large."}, "notes": ["The gradients are for atoms at rest. Vzz is the tensor's principal value of largest size. A coupling is the size of eQVzz/h, for the isotope's tabulated quadrupole moment Q (Stone, IAEA, INDC(NDS)-0833, 2021). A site's number counts its element's sites in the structure's order.", "The gradients are those of the magnetic state, whose order, uneven filling of the orbitals or slight distortion can give a site a gradient or an asymmetry that the structure's symmetry forbids. Where it makes a site's atoms differ, the largest is given. An NQR line leaves out the hyperfine field of that order, which would split it.", "The remaining notes are on the crystal's structure and ground state.", "r²SCAN can give a metal moments that are too large, or that the real one lacks, and can choose the wrong order."], "caution": "Some of these results are doubtful; see the notes after them.", "structure": {"cell": {"a": 9.364, "b": 3.006, "c": 8.967, "beta": 108.85}, "sites": [["V", "4i", -0.0033, 0, 0.3315], ["V", "4i", 0.3229, 0, 0.113], ["V", "4i", 0.3359, 0, 0.4473], ["Mn", "4i", 0.3309, 0, 0.7704], ["Al", "2a", 0, 0, 0]], "relaxed_in": "r²SCAN", "starting_structure": "a calculated one from the Alexandria database"}, "values": {"sites": {"V1": {"Vzz_1e21_V_per_m2": -1.14, "asymmetry": 0.91, "isotope": "51V", "quadrupole_coupling_size_MHz": 1.43, "highest_NQR_line_MHz": 0.279}, "V2": {"Vzz_1e21_V_per_m2": -2.49, "asymmetry": 0.63, "isotope": "51V", "quadrupole_coupling_size_MHz": 3.13, "highest_NQR_line_MHz": 0.642}, "V3": {"Vzz_1e21_V_per_m2": 0.81, "asymmetry": 0.29, "isotope": "51V", "quadrupole_coupling_size_MHz": 1.02, "highest_NQR_line_MHz": 0.217}, "Mn": {"Vzz_1e21_V_per_m2": -2.85, "asymmetry": 0.66, "isotope": "55Mn", "quadrupole_coupling_size_MHz": 22.7, "highest_NQR_line_MHz": 6.36}, "Al": {"Vzz_1e21_V_per_m2": 1.2, "asymmetry": 0.83, "Vzz_axis": "along b", "isotope": "27Al", "quadrupole_coupling_size_MHz": 4.25, "highest_NQR_line_MHz": 1.16}}}, "ground_state": {"method": "r²SCAN", "program": "dft", "energy_above_hull_meV_per_atom": 77, "magnetic_order": "antiferromagnetic"}, "notes_on_the_results": {"notes": ["By Löwdin's projections, Al's p orbital along the axis of Vzz holds 0.84 electrons, and the two across it 0.98 each on average. These counts move charge from anions to cations, so they compare only between sites with like neighbours, and to about 0.03 electron. In our tests an imbalance of under 0.2 electron followed the gradient poorly.", "At V1, V2, V3 and Mn, a coarser mesh of k-points may change the gradient by up to a quarter, or by 0.04 × 10²¹ V/m² where it is small.", "Where the asymmetry is near 1, Vzz's sign and axis say little."]}, "run_times": {"this_property": ["r²SCAN single point with electric field gradients, 2 runs (18 atoms, spin-polarised): 66 s (480 k-points) and 2.1 min (900 k-points) on 16 vCPUs (AMD EPYC).", "r²SCAN single point (18 atoms, 480 k-points, spin-polarised): 85 s on 16 vCPUs (AMD EPYC).", "Together these used 74 vCPU-minutes."]}}